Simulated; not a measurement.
{"formula": "BaPdAgSn2", "space_group": "P4/nmm", "property": "Mössbauer parameters", "of": {"nucleus": "119Sn"}, "method": {"name": "r²SCAN", "program": "dft", "known_error": "In our tests its isomer shifts missed 27 measured ones by 0.12 mm/s on average, and its splittings were typically a quarter off, and too large for tin(II)."}, "notes": ["The parameters are for atoms at rest. Velocities are for the γ ray of 23.87 keV. The splitting has the sign of eQVzz, for the excited level's tabulated quadrupole moment Q of −132 mb (Stone, IAEA, INDC(NDS)-0833, 2021). A site's number counts its element's sites in the structure's order.", "The isomer shift is against CaSnO₃ or SnO₂, from the density at the nucleus by a straight line that is fitted to the measured shifts of 27 sites. How well it ranks similar crystals hasn't been tested.", "Spin–orbit coupling is left out, which can move the gradients at and beside Sn. In our tests it moved some heavy elements' by next to nothing, and Bi's in Bi₂Se₃ by over half."], "structure": {"origin_choice": 2, "cell": {"a": 4.807, "c": 11.037}, "sites": [["Ba", "2c", 0.25, 0.25, 0.2484], ["Pd", "2c", 0.25, 0.25, 0.618], ["Ag", "2a", 0.75, 0.25, 0], ["Sn", "2b", 0.75, 0.25, 0.5], ["Sn", "2c", 0.25, 0.25, 0.8634]], "relaxed_in": "r²SCAN", "starting_structure": "a calculated one from the Open Quantum Materials Database"}, "values": {"sites": {"Sn1": {"isomer_shift_mm_per_s": 1.98, "quadrupole_splitting_mm_per_s": 0.86, "Vzz_1e21_V_per_m2": -10.4, "asymmetry": 0, "Vzz_axis": "along c"}, "Sn2": {"isomer_shift_mm_per_s": 2.03, "quadrupole_splitting_mm_per_s": -0.3, "Vzz_1e21_V_per_m2": 3.6, "asymmetry": 0, "Vzz_axis": "along c (towards a neighbouring Pd)"}}, "mean_isomer_shift_mm_per_s": 2.01}, "ground_state": {"method": "r²SCAN", "program": "dft", "energy_above_hull_meV_per_atom": 7, "magnetic_order": "none"}, "notes_on_the_results": {"notes": ["By Löwdin's projections, Sn1's valence shell holds 1.42 s and 2.65 p electrons, of which the p orbital along the axis of Vzz holds 0.98 electrons, and the two across it 0.83 each on average; Sn2's valence shell holds 1.49 s and 3.03 p electrons, of which the p orbital along the axis of Vzz holds 0.96 electrons, and the two across it 1.04 each on average. These counts move charge from anions to cations, so they compare only between sites with like neighbours, and to about 0.03 electron. In our tests an imbalance of under 0.2 electron followed the gradient poorly. In a few test crystals an s electron was worth about +3.6 mm/s of shift, and a p electron −0.4."]}, "run_times": {"this_property": ["r²SCAN single point with electric field gradients, 2 runs (10 atoms): 11 s (726 k-points) and 17 s (1,568 k-points) on 16 vCPUs (AMD EPYC).", "r²SCAN single point (10 atoms, 384 k-points): 15 s on 4 vCPUs (AMD EPYC).", "Together these used 8.5 vCPU-minutes."]}}